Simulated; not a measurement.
{"formula": "NaAg3O2", "space_group": "Ibam", "property": "spin–orbit splittings at the band edges", "method": {"name": "r²SCAN with spin–orbit coupling", "program": "dft", "known_error": "In our tests on 11 semiconductors with no atom heavier than tellurium, r²SCAN's split-off energies were typically 5% under the measured ones (in Carrier and Wei, arXiv:cond-mat/0403409), while its gaps are usually too narrow, and its spin splittings have had only one test against measurement (Sakano et al., arXiv:1205.3005)."}, "notes": ["The bands, and so the gap, were made self-consistent with spin–orbit coupling, with no atom moved.", "The crystal has an inversion, which with time reversal keeps every level twofold, so no band's spins are split.", "The remaining notes are on the crystal's structure and ground state.", "r²SCAN puts Cu's and Ag's filled d levels too high, so such a compound's gap is typically 0.8 to 1.5 eV too narrow, and can close."], "structure": {"cell": {"a": 6.115, "b": 10.451, "c": 5.953}, "sites": [["Na", "4a", 0, 0, 0.25], ["Ag", "4d", 0.5, 0, 0], ["Ag", "8e", 0.25, 0.25, 0.25], ["O", "8j", 0.2107, 0.1103, 0]], "relaxed_in": "r²SCAN", "starting_structure": "a measured one from the Crystallography Open Database"}, "values": {"r²SCAN_gap_without_the_coupling_eV": 0.94, "r²SCAN_gap_with_the_coupling_eV": 0.91, "valence_top_at": "Γ", "conduction_bottom_at": "Γ", "valence_spin_splitting_meV": 0, "valence_spin_splitting_coefficient_α_eV_Å": 0, "conduction_spin_splitting_meV": 0, "conduction_spin_splitting_coefficient_α_eV_Å": 0}, "ground_state": {"method": "r²SCAN", "program": "dft", "energy_above_hull_meV_per_atom": 0, "magnetic_order": "none"}, "notes_on_the_results": {"notes": ["Without the coupling, neither edge is a threefold level that lies clear of the other bands, so no split-off energy is given."]}, "run_times": {"this_property": ["r²SCAN+SOC single point with band energies (12 atoms, 75 k-points, with a search for the band edges over many further k-points): 12 s on 16 vCPUs (AMD EPYC)."]}}